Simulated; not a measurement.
{"material": "ZrGa on 4H-SiC(000-1)", "family": "contacts to silicon carbide", "design": {"semiconductor": "4H-SiC", "face": "(000-1)", "contact": "ZrGa"}, "name": "ZrGa on 4H-SiC(000-1)", "semiconductor": "4H-SiC", "semiconductor_face": "(000-1)", "contact": "ZrGa", "contact_structure": "relaxed from COD 1522708", "contact_space_group": "I4_1/amd", "spin": "none, so any magnetic order is left out", "terminating_element": null, "segregated_element": null, "method": "Periodic cells of alternating semiconductor and contact, each with two interfaces and its own orientation of the contact, which takes the strain. The learned potential PET-MAD chose each cell's endings and arrangement. Our DFT code then relaxed all but the semiconductor's middle in r²SCAN (PAW, 480 eV). A barrier joins r²SCAN's Fermi level to the bulk's HSE06 band edges through the electrostatic potential in that middle, with spin–orbit coupling in the valence edge. It is the named face's, and the interface energy is the mean of that face's and the opposite one's. The interface energy is against the bulk semiconductor and the strained contact, whose strain energy is the learned potential's, at the chemical potentials given, which are in the middle of any range that is left free, and against the pure element for any added atoms. That with no reservoir has each cell at the potentials that favour it least, of those that the two crystals allow. A relaxation has settled once its forces are under 0.12 eV/Å and the next step promises under 0.03 eV, or once they are under 0.35 eV/Å and two steps have gained under 0.03 eV.", "check_against_measurements": {"summary": "This method failed its comparison with measurements on such contacts. Against 8 published barriers of cleanly laid or reacted contacts on bare 6H-SiC, it was 0.39 eV off (root mean square), and 0.18 eV too high on average. Seven more, on oxygen-covered 3C-SiC, were 0.71 eV too low. Over all 15, the difference between two contacts was 0.51 eV off, which is worse than the 0.41 eV of predicting none, and had the right sign in only 12 of 23 pairs that differ by 0.2 eV or more. Most compounds, and interface energies, are unchecked. The calculated gaps are 0.11 to 0.14 eV under the measured ones in Hara's thesis (Kyoto University). So these values are this method's, and aren't known to be a real contact's.", "properties": {}}, "notes": ["with one cell, the barrier is that of the arrangement found, and another search could give a different one", "on this polar face the barrier is rough, as the potential's slope in the semiconductor's middle is followed in a straight line to the face", "every interface is clean and at 0 K; the search lets the outer 3 to 4 Å of each crystal mix, which for a reactive metal can take up most or all of the contact, as that may be only 11 Å thick", "the search is short and can miss the lowest arrangement, and the barriers have no image lowering or band bending", "the k-mesh is shifted to leave out the zone's centre, so states at a band's very edge aren't sampled; a negative barrier means that the Fermi level lies in the band, and its size is rough", "VASP supplied the band edges' small steps from the k-mesh to the true extrema, and the spin–orbit shift", "the search could add or remove outer atoms, so the element that meets the contact needn't be the one that usually ends this face"], "electron_barrier_eV": 1.94, "hole_barrier_eV": 1.2, "hse06_band_gap_eV": 3.14, "interface_energy_J_per_m2": 1.81, "interface_energy_with_no_reservoir_J_per_m2": 1.81, "values_are": "means over the cells", "cells_without_a_result": 0, "barrier_standard_error_eV": 0.27, "barrier_standard_error_is": "from the 0.27 eV by which such a contact's cells usually scatter", "chemical_potentials_against_the_elements_eV": {"Si": -0.36, "C": -0.36, "Zr": -0.73, "Ga": -0.73}, "cells": [{"contact_face": "(001)", "contact_strains_percent": [1.1, -2.8], "area_angstrom2": 73.7, "formula": "C81Ga40Si81Zr40", "electron_barrier_eV": 1.94, "hole_barrier_eV": 1.2, "interface_energy_J_per_m2": 1.81, "rough_electron_barrier_at_the_opposite_face_eV": 0.99, "k_mesh": [6, 2, 1], "largest_force_eV_per_angstrom": 0.069, "relaxation_settled": true, "thickest_mixed_layer_angstrom": 0.0, "contact_atoms": 80, "contact_atoms_over_3.6_angstrom_from_the_semiconductors": 60, "structure_from_the_learned_potential": {"lattice_angstrom": [[4.614, 2.664, 0.0], [-9.227, 10.655, 0.0], [1.096, 1.584, 43.368]], "species": ["Zr", "Zr", "Zr", "Zr", "Zr", "Ga", "Ga", "Ga", "Ga", "Ga", "Ga", "Ga", "Ga", "Ga", "Ga", "Zr", "Zr", "Zr", "Zr", "Zr", "Si", "Si", "Si", "Si", "Si", "Si", "Si", "Si", "Si", "C", "C", "C", "C", "C", "C", "C", "C", "C", "Si", "Si", "Si", "Si", "Si", "Si", "Si", "Si", "Si", "C", "C", "C", "C", "C", "C", "C", "C", "C", "Si", "Si", "Si", "Si", "Si", "Si", "Si", "Si", "Si", "C", "C", "C", "C", "C", "C", "C", "C", "C", "Si", "Si", "Si", "Si", "Si", "Si", "Si", "Si", "Si", "C", "C", "C", "C", "C", "C", "C", "C", "C", "Si", "Si", "Si", "Si", "Si", "Si", "Si", "Si", "Si", "C", "C", "C", "C", "C", "C", "C", "C", "C", "Si", "Si", "Si", "Si", "Si", "Si", "Si", "Si", "Si", "C", "C", "C", "C", "C", "C", "C", "C", "C", "Si", "Si", "Si", "Si", "Si", "Si", "Si", "Si", "Si", "C", "C", "C", "C", "C", "C", "C", "C", "C", "Si", "Si", "Si", "Si", "Si", "Si", "Si", "Si", "Si", "C", "C", "C", "C", "C", "C", "C", "C", "C", "Si", "Si", "Si", "Si", "Si", "Si", "Si", "Si", "Si", "C", "C", "C", "C", "C", "C", "C", "C", "C", "Zr", "Zr", "Zr", "Zr", "Zr", "Ga", "Ga", "Ga", "Ga", "Ga", "Ga", "Ga", "Ga", "Ga", "Ga", "Zr", "Zr", "Zr", "Zr", "Zr", "Zr", "Zr", "Zr", "Zr", "Zr", "Ga", "Ga", "Ga", "Ga", "Ga", "Ga", "Ga", "Ga", "Ga", "Ga", "Zr", "Zr", "Zr", "Zr", "Zr", "Zr", "Zr", "Zr", "Zr", "Zr", "Ga", "Ga", "Ga", "Ga", "Ga", "Ga", "Ga", "Ga", "Ga", "Ga", "Zr", "Zr", "Zr", "Zr", "Zr"], "cartesian_positions_angstrom": [[-3.482, 11.856, -15.456], [-0.763, 7.035, -15.432], [-4.414, 8.121, -15.448], [2.008, 2.255, -15.433], [-1.608, 3.352, -15.418], [-5.807, 10.538, -14.838], [-2.092, 9.457, -14.821], [-0.29, 0.914, -14.797], [0.699, 4.694, -14.791], [-3.085, 5.703, -14.787], [-3.893, 10.03, -13.183], [2.538, 4.069, -13.093], [-1.15, 5.293, -13.102], [-7.71, 11.052, -13.1], [-5.011, 6.148, -13.015], [-6.195, 8.732, -12.554], [-2.775, 7.609, -12.572], [0.16, 2.897, -12.524], [-5.323, 12.24, -12.535], [1.265, 6.475, -12.512], [-3.131, 10.634, -10.462], [-0.03, 5.3, -10.411], [-6.211, 10.666, -10.41], [-4.606, 7.929, -10.403], [-1.564, 2.648, -10.394], [-3.073, 5.442, -10.372], [1.661, 2.613, -10.346], [0.019, 0.154, -10.325], [-1.428, 7.971, -10.326], [-4.646, 11.585, -9.872], [-6.166, 8.863, -9.866], [-3.091, 3.59, -9.857], [0.031, 3.517, -9.842], [-3.064, 8.853, -9.839], [-1.508, 6.199, -9.702], [3.072, 3.601, -9.66], [-7.662, 11.539, -9.654], [-4.602, 6.23, -9.659], [-6.165, 8.87, -7.924], [-4.628, 11.564, -7.92], [1.526, 6.229, -7.909], [0.01, 3.536, -7.901], [-3.07, 8.868, -7.905], [-1.526, 6.211, -7.834], [3.076, 3.57, -7.811], [-7.679, 11.543, -7.808], [-4.61, 6.222, -7.813], [-4.623, 9.77, -7.322], [-1.536, 4.42, -7.276], [-7.693, 9.748, -7.27], [1.519, 4.458, -7.264], [-1.552, 9.775, -7.265], [0.009, 7.102, -7.236], [-3.066, 7.112, -7.238], [-6.141, 12.438, -7.232], [0.008, 1.787, -7.227], [0.003, 1.785, -5.338], [-7.69, 9.757, -5.36], [-6.143, 12.431, -5.341], [-6.159, 7.111, -5.358], [-4.618, 9.769, -5.382], [0.006, 7.102, -5.343], [-3.073, 7.112, -5.345], [1.529, 4.449, -5.354], [-1.538, 4.434, -5.36], [1.541, 0.883, -4.726], [-6.149, 8.883, -4.732], [-4.611, 11.536, -4.727], [-4.617, 6.22, -4.728], [-3.082, 8.888, -4.729], [-3.073, 3.554, -4.72], [-1.537, 6.213, -4.726], [3.073, 3.557, -4.725], [-0.001, 3.558, -4.72], [1.538, 0.888, -2.832], [-6.152, 8.879, -2.832], [-4.614, 11.543, -2.832], [-4.614, 6.215, -2.832], [-3.076, 8.879, -2.832], [-3.076, 3.552, -2.832], [-1.538, 6.215, -2.832], [3.076, 3.552, -2.832], [0.0, 3.552, -2.832], [-6.152, 10.655, -2.209], [-4.614, 7.991, -2.209], [-3.076, 10.655, -2.209], [-3.076, 5.327, -2.209], [-1.538, 7.991, -2.209], [-1.538, 2.664, -2.209], [0.0, 5.327, -2.209], [0.0, 0.0, -2.209], [1.538, 2.664, -2.209], [-6.152, 10.655, -0.315], [-4.614, 7.991, -0.315], [-3.076, 10.655, -0.315], [-3.076, 5.327, -0.315], [-1.538, 7.991, -0.315], [-1.538, 2.664, -0.315], [0.0, 5.327, -0.315], [0.0, 0.0, -0.315], [1.538, 2.664, -0.315], [1.538, 0.888, 0.315], [-6.152, 8.879, 0.315], [-4.614, 11.543, 0.315], [-4.614, 6.215, 0.315], [-3.076, 8.879, 0.315], [-3.076, 3.552, 0.315], [-1.538, 6.215, 0.315], [3.076, 3.552, 0.315], [0.0, 3.552, 0.315], [1.538, 0.888, 2.203], [-6.152, 8.879, 2.203], [-4.614, 11.543, 2.203], [-4.614, 6.215, 2.203], [-3.076, 8.879, 2.203], [-3.076, 3.552, 2.203], [-1.538, 6.215, 2.203], [3.076, 3.552, 2.203], [0.0, 3.552, 2.203], [0.0, 1.776, 2.826], [-7.69, 9.767, 2.826], [-6.152, 12.431, 2.826], [-6.152, 7.103, 2.826], [-4.614, 9.767, 2.826], [0.0, 7.103, 2.826], [-3.076, 7.103, 2.826], [1.538, 4.44, 2.826], [-1.538, 4.44, 2.826], [0.002, 1.774, 4.727], [-7.691, 9.769, 4.724], [-6.153, 12.428, 4.722], [-6.15, 7.102, 4.725], [-4.614, 9.768, 4.725], [-0.003, 7.102, 4.722], [-3.074, 7.1, 4.725], [1.538, 4.439, 4.725], [-1.538, 4.441, 4.727], [1.539, 0.886, 5.361], [-6.154, 8.88, 5.35], [-4.616, 11.546, 5.353], [-4.612, 6.21, 5.352], [-3.075, 8.876, 5.352], [-3.08, 3.554, 5.349], [-1.538, 6.215, 5.362], [3.076, 3.545, 5.349], [0.001, 3.551, 5.355], [3.079, 3.534, 7.24], [-3.088, 3.562, 7.24], [-6.158, 8.882, 7.241], [-3.076, 8.87, 7.243], [-4.605, 6.2, 7.247], [-4.618, 11.554, 7.248], [0.0, 3.55, 7.248], [-7.683, 11.538, 7.261], [-1.535, 6.218, 7.264], [-1.558, 2.651, 7.812], [-4.625, 7.975, 7.831], [-3.09, 10.652, 7.841], [1.54, 2.659, 7.868], [0.003, 5.326, 7.871], [-6.136, 10.652, 7.873], [-1.533, 8.0, 7.873], [0.007, 0.008, 7.887], [-3.063, 5.327, 7.89], [-1.599, 2.627, 9.68], [-4.68, 7.966, 9.717], [-3.124, 10.601, 9.735], [1.488, 2.676, 9.785], [-0.001, 5.275, 9.794], [-6.104, 10.635, 9.8], [-1.546, 8.035, 9.8], [0.043, 0.047, 9.825], [-3.012, 5.349, 9.83], [-0.085, 3.498, 10.337], [-3.147, 8.848, 10.354], [-6.194, 8.834, 10.364], [-1.479, 6.273, 10.42], [-7.607, 11.545, 10.425], [3.059, 3.562, 10.433], [-3.069, 3.54, 10.449], [-4.574, 6.209, 10.453], [-4.596, 11.593, 10.457], [-0.003, 6.94, 12.141], [2.85, 1.933, 12.171], [-7.519, 9.077, 12.24], [-3.733, 7.721, 12.29], [-1.187, 2.901, 12.304], [1.153, 4.292, 13.116], [-1.508, 9.196, 13.14], [-2.287, 5.432, 13.148], [-5.125, 10.212, 13.168], [0.402, 0.708, 13.179], [-2.895, 3.557, 14.72], [-1.922, 7.32, 14.73], [-4.701, 12.119, 14.75], [-5.647, 8.372, 14.746], [0.796, 2.514, 14.789], [-7.004, 10.791, 15.409], [-3.332, 9.699, 15.41], [-4.229, 5.991, 15.411], [-0.58, 4.903, 15.421], [3.11, 3.832, 15.431], [-1.943, 7.309, 17.548], [-2.868, 3.573, 17.544], [-4.711, 12.104, 17.557], [-5.631, 8.368, 17.554], [0.817, 2.511, 17.577], [-4.248, 5.973, 18.251], [-0.563, 4.911, 18.259], [-7.018, 10.768, 18.255], [-3.327, 9.705, 18.252], [3.127, 3.842, 18.265], [-2.407, 5.443, 19.892], [1.284, 4.38, 19.898], [-5.172, 10.237, 19.89], [-1.481, 9.171, 19.889], [0.362, 0.645, 19.897], [-3.788, 7.84, 20.598], [-0.099, 6.776, 20.602], [2.668, 1.979, 20.601], [-7.478, 8.904, 20.598], [-1.022, 3.047, 20.605], [-2.402, 5.446, 22.73], [1.287, 4.383, 22.732], [-5.17, 10.241, 22.724], [-1.478, 9.173, 22.725], [0.364, 0.653, 22.729], [-3.785, 7.843, 23.432], [-0.096, 6.778, 23.439], [2.671, 1.987, 23.432], [-7.476, 8.908, 23.427], [-1.019, 3.052, 23.439], [-4.25, 5.98, 25.075], [-0.557, 4.917, 25.084], [-7.016, 10.777, 25.063], [-3.327, 9.708, 25.069], [3.129, 3.851, 25.077], [-1.945, 7.313, 25.776], [-2.861, 3.585, 25.774], [-4.707, 12.11, 25.753], [-5.635, 8.375, 25.755], [0.822, 2.518, 25.769]]}, "structure_relaxed_in_r2scan": {"lattice_angstrom": [[4.614, 2.664, 0.0], [-9.227, 10.655, 0.0], [1.072, 1.623, 43.296]], "species": ["Zr", "Zr", "Zr", "Zr", "Zr", "Ga", "Ga", "Ga", "Ga", "Ga", "Ga", "Ga", "Ga", "Ga", "Ga", "Zr", "Zr", "Zr", "Zr", "Zr", "Si", "Si", "Si", "Si", "Si", "Si", "Si", "Si", "Si", "C", "C", "C", "C", "C", "C", "C", "C", "C", "Si", "Si", "Si", "Si", "Si", "Si", "Si", "Si", "Si", "C", "C", "C", "C", "C", "C", "C", "C", "C", "Si", "Si", "Si", "Si", "Si", "Si", "Si", "Si", "Si", "C", "C", "C", "C", "C", "C", "C", "C", "C", "Si", "Si", "Si", "Si", "Si", "Si", "Si", "Si", "Si", "C", "C", "C", "C", "C", "C", "C", "C", "C", "Si", "Si", "Si", "Si", "Si", "Si", "Si", "Si", "Si", "C", "C", "C", "C", "C", "C", "C", "C", "C", "Si", "Si", "Si", "Si", "Si", "Si", "Si", "Si", "Si", "C", "C", "C", "C", "C", "C", "C", "C", "C", "Si", "Si", "Si", "Si", "Si", "Si", "Si", "Si", "Si", "C", "C", "C", "C", "C", "C", "C", "C", "C", "Si", "Si", "Si", "Si", "Si", "Si", "Si", "Si", "Si", "C", "C", "C", "C", "C", "C", "C", "C", "C", "Si", "Si", "Si", "Si", "Si", "Si", "Si", "Si", "Si", "C", "C", "C", "C", "C", "C", "C", "C", "C", "Zr", "Zr", "Zr", "Zr", "Zr", "Ga", "Ga", "Ga", "Ga", "Ga", "Ga", "Ga", "Ga", "Ga", "Ga", "Zr", "Zr", "Zr", "Zr", "Zr", "Zr", "Zr", "Zr", "Zr", "Zr", "Ga", "Ga", "Ga", "Ga", "Ga", "Ga", "Ga", "Ga", "Ga", "Ga", "Zr", "Zr", "Zr", "Zr", "Zr", "Zr", "Zr", "Zr", "Zr", "Zr", "Ga", "Ga", "Ga", "Ga", "Ga", "Ga", "Ga", "Ga", "Ga", "Ga", "Zr", "Zr", "Zr", "Zr", "Zr"], "cartesian_positions_angstrom": [[-3.467, 11.822, -15.456], [-0.756, 6.992, -15.465], [-4.384, 8.074, -15.456], [2.022, 2.211, -15.45], [-1.59, 3.294, -15.453], [-5.782, 10.494, -14.806], [-2.084, 9.432, -14.817], [-0.268, 0.868, -14.783], [0.705, 4.649, -14.785], [-3.062, 5.624, -14.807], [-3.866, 9.993, -13.172], [2.548, 4.032, -13.129], [-1.13, 5.262, -13.132], [-7.668, 11.02, -13.123], [-5.016, 6.071, -13.08], [-6.154, 8.676, -12.536], [-2.781, 7.525, -12.695], [0.161, 2.866, -12.53], [-5.296, 12.225, -12.532], [1.296, 6.435, -12.508], [-3.146, 10.631, -10.443], [-0.059, 5.3, -10.42], [-6.209, 10.676, -10.414], [-4.566, 7.953, -10.403], [-1.582, 2.646, -10.399], [-3.071, 5.464, -10.402], [1.677, 2.625, -10.372], [0.023, 0.178, -10.349], [-1.472, 8.0, -10.39], [-4.644, 11.604, -9.854], [-6.165, 8.869, -9.88], [-3.108, 3.597, -9.87], [0.022, 3.517, -9.845], [-3.068, 8.894, -9.755], [-1.511, 6.219, -9.701], [3.077, 3.609, -9.658], [-7.657, 11.553, -9.656], [-4.612, 6.235, -9.684], [-6.162, 8.874, -7.921], [-4.632, 11.57, -7.91], [1.519, 6.235, -7.913], [0.004, 3.539, -7.903], [-3.073, 8.883, -7.874], [-1.532, 6.218, -7.843], [3.071, 3.576, -7.813], [-7.682, 11.547, -7.813], [-4.613, 6.225, -7.834], [-4.631, 9.78, -7.3], [-1.54, 4.425, -7.277], [-7.692, 9.755, -7.266], [1.515, 4.462, -7.264], [-1.544, 9.783, -7.252], [0.005, 7.109, -7.237], [-3.071, 7.113, -7.232], [-6.146, 12.445, -7.227], [0.005, 1.788, -7.224], [0.002, 1.786, -5.338], [-7.69, 9.758, -5.358], [-6.145, 12.434, -5.34], [-6.156, 7.112, -5.354], [-4.622, 9.772, -5.372], [0.004, 7.105, -5.346], [-3.074, 7.11, -5.346], [1.526, 4.451, -5.355], [-1.541, 4.433, -5.361], [1.539, 0.885, -4.727], [-6.151, 8.884, -4.728], [-4.612, 11.541, -4.726], [-4.617, 6.22, -4.725], [-3.082, 8.888, -4.731], [-3.075, 3.555, -4.722], [-1.537, 6.212, -4.728], [3.07, 3.559, -4.726], [-0.002, 3.558, -4.721], [1.538, 0.888, -2.832], [-6.152, 8.879, -2.832], [-4.614, 11.543, -2.832], [-4.614, 6.215, -2.832], [-3.076, 8.879, -2.832], [-3.076, 3.552, -2.832], [-1.538, 6.215, -2.832], [3.076, 3.552, -2.832], [0.0, 3.552, -2.832], [-6.152, 10.655, -2.209], [-4.614, 7.991, -2.209], [-3.076, 10.655, -2.209], [-3.076, 5.327, -2.209], [-1.538, 7.991, -2.209], [-1.538, 2.664, -2.209], [0.0, 5.327, -2.209], [0.0, 0.0, -2.209], [1.538, 2.664, -2.209], [-6.152, 10.655, -0.315], [-4.614, 7.991, -0.315], [-3.076, 10.655, -0.315], [-3.076, 5.327, -0.315], [-1.538, 7.991, -0.315], [-1.538, 2.664, -0.315], [0.0, 5.327, -0.315], [0.0, 0.0, -0.315], [1.538, 2.664, -0.315], [1.538, 0.888, 0.315], [-6.152, 8.879, 0.315], [-4.614, 11.543, 0.315], [-4.614, 6.215, 0.315], [-3.076, 8.879, 0.315], [-3.076, 3.552, 0.315], [-1.538, 6.215, 0.315], [3.076, 3.552, 0.315], [0.0, 3.552, 0.315], [1.538, 0.888, 2.203], [-6.152, 8.879, 2.203], [-4.614, 11.543, 2.203], [-4.614, 6.215, 2.203], [-3.076, 8.879, 2.203], [-3.076, 3.552, 2.203], [-1.538, 6.215, 2.203], [3.076, 3.552, 2.203], [0.0, 3.552, 2.203], [0.0, 1.776, 2.826], [-7.69, 9.767, 2.826], [-6.152, 12.431, 2.826], [-6.152, 7.103, 2.826], [-4.614, 9.767, 2.826], [0.0, 7.103, 2.826], [-3.076, 7.103, 2.826], [1.538, 4.44, 2.826], [-1.538, 4.44, 2.826], [0.007, 1.774, 4.728], [-7.688, 9.77, 4.726], [-6.148, 12.429, 4.724], [-6.146, 7.103, 4.725], [-4.611, 9.77, 4.726], [0.002, 7.103, 4.722], [-3.071, 7.102, 4.726], [1.543, 4.44, 4.725], [-1.534, 4.442, 4.727], [1.545, 0.887, 5.361], [-6.15, 8.881, 5.349], [-4.611, 11.547, 5.356], [-4.606, 6.211, 5.35], [-3.071, 8.88, 5.35], [-3.075, 3.556, 5.349], [-1.533, 6.217, 5.361], [3.082, 3.548, 5.348], [0.005, 3.554, 5.353], [3.088, 3.54, 7.24], [-3.076, 3.562, 7.24], [-6.148, 8.886, 7.241], [-3.067, 8.876, 7.242], [-4.6, 6.205, 7.243], [-4.612, 11.557, 7.255], [0.01, 3.554, 7.247], [-7.674, 11.538, 7.265], [-1.529, 6.222, 7.264], [-1.547, 2.657, 7.82], [-4.616, 7.979, 7.831], [-3.079, 10.661, 7.849], [1.55, 2.664, 7.862], [0.012, 5.334, 7.875], [-6.126, 10.652, 7.883], [-1.523, 8.004, 7.87], [0.014, 0.012, 7.89], [-3.057, 5.328, 7.886], [-1.566, 2.638, 9.685], [-4.649, 7.97, 9.709], [-3.099, 10.601, 9.738], [1.51, 2.684, 9.771], [0.018, 5.277, 9.794], [-6.106, 10.64, 9.815], [-1.543, 8.035, 9.791], [0.043, 0.044, 9.826], [-3.011, 5.352, 9.814], [-0.052, 3.508, 10.342], [-3.128, 8.854, 10.352], [-6.16, 8.834, 10.388], [-1.481, 6.268, 10.408], [-7.615, 11.556, 10.416], [3.073, 3.574, 10.439], [-3.047, 3.547, 10.458], [-4.566, 6.207, 10.446], [-4.59, 11.59, 10.458], [-0.014, 6.964, 12.104], [2.785, 1.965, 12.197], [-7.546, 9.0, 12.246], [-3.835, 7.748, 12.305], [-1.21, 2.871, 12.298], [1.126, 4.295, 13.162], [-1.558, 9.191, 13.196], [-2.304, 5.46, 13.157], [-5.165, 10.208, 13.197], [0.38, 0.694, 13.207], [-2.907, 3.56, 14.695], [-1.944, 7.316, 14.733], [-4.713, 12.11, 14.741], [-5.66, 8.359, 14.76], [0.786, 2.494, 14.776], [-7.015, 10.777, 15.413], [-3.359, 9.695, 15.417], [-4.248, 5.983, 15.419], [-0.593, 4.893, 15.392], [3.085, 3.833, 15.451], [-1.957, 7.303, 17.552], [-2.893, 3.577, 17.534], [-4.73, 12.107, 17.559], [-5.651, 8.373, 17.564], [0.805, 2.508, 17.565], [-4.266, 5.973, 18.241], [-0.58, 4.903, 18.24], [-7.034, 10.766, 18.249], [-3.342, 9.707, 18.246], [3.112, 3.849, 18.258], [-2.421, 5.437, 19.866], [1.265, 4.378, 19.876], [-5.187, 10.238, 19.873], [-1.495, 9.17, 19.871], [0.349, 0.648, 19.88], [-3.799, 7.838, 20.543], [-0.117, 6.774, 20.55], [2.656, 1.98, 20.552], [-7.492, 8.905, 20.553], [-1.038, 3.043, 20.553], [-2.413, 5.44, 22.694], [1.275, 4.373, 22.707], [-5.184, 10.236, 22.701], [-1.491, 9.169, 22.699], [0.354, 0.65, 22.705], [-3.799, 7.838, 23.378], [-0.108, 6.772, 23.382], [2.662, 1.981, 23.386], [-7.49, 8.907, 23.381], [-1.033, 3.045, 23.385], [-4.258, 5.972, 25.005], [-0.574, 4.91, 25.012], [-7.029, 10.771, 25.007], [-3.334, 9.705, 25.003], [3.123, 3.844, 25.017], [-1.955, 7.308, 25.693], [-2.878, 3.575, 25.698], [-4.72, 12.104, 25.687], [-5.638, 8.372, 25.678], [0.814, 2.514, 25.7]]}}], "run_times": ["structure search with the learned potential PET-MAD, 2 runs (137 to 242 atoms): 530 to 870 s each on 16 vCPUs (Intel Xeon).", "r²SCAN relaxation in our DFT code (242 atoms): 487 s on 16 vCPUs (AMD EPYC).", "r²SCAN single point in our DFT code (242 atoms): 1,303 s on 16 vCPUs (AMD EPYC)."]}